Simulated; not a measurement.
{"formula": "Sc4Mg3Pd", "space_group": "P4/mmm", "property": "plasma frequency and Fermi velocity", "method": {"name": "r²SCAN", "program": "The DFT code and BoltzTraP2 26.3.1", "known_error": "In our tests on 28 metals, its plasma frequencies missed the measured ones by 13% in the median and were mostly too high, most of all in the magnets Fe and FeSn, at 1.7 and 2.6 times the measured."}, "notes": ["BoltzTraP2 interpolated the bands from 304 irreducible k-points. The sums over the Fermi surface are at 300 K, without spin–orbit coupling. The plasma frequency is Drude's, unscreened. All electrons are taken to have one mean free path λ, which isn't calculated. Correlations that make electrons heavier are left out.", "These are the figures of the magnetic order that is given, and can change much with that order."], "caution": "The crystal's structure or ground state is in some doubt; see the notes after the results.", "values": {"plasma_frequency_eV": 3.36, "rms_fermi_velocity_1e5_m_per_s": 3.64, "resistivity_times_mean_free_path_1e-16_ohm_m2": 17.3, "lowest_plasma_frequency_eV": 3.34, "highest_plasma_frequency_eV": 3.37, "resistivity_times_mean_free_path_along_best_axis_1e-16_ohm_m2": 17.2, "resistivity_times_mean_free_path_along_worst_axis_1e-16_ohm_m2": 17.4}, "structure": {"cell": {"a": 3.441, "c": 14.71}, "sites": [["Sc", "2g", 0, 0, 0.1326], ["Sc", "2g", 0, 0, 0.3956], ["Mg", "1c", 0.5, 0.5, 0], ["Mg", "2h", 0.5, 0.5, 0.2618], ["Pd", "1d", 0.5, 0.5, 0.5]], "relaxed_in": "r²SCAN", "starting_structure": "a calculated one from the Alexandria database"}, "ground_state": {"method": "r²SCAN", "program": "dft", "energy_above_hull_meV_per_atom": 25, "magnetic_order": "antiferromagnetic", "kind_of_order_is_decided_in_this_method": false}, "notes_on_the_results": {"notes": ["The plasma frequency is 3.37 eV in the ab plane and 3.34 along c, with a root mean square of 3.36. On their own k-mesh, these sums have 0.71 states per eV and atom at the Fermi level.", "The resistivity times λ is 17.2 × 10⁻¹⁶ Ω m² in the ab plane and 17.4 along c, with a harmonic mean of 17.3.", "The remaining notes are on the crystal's structure and ground state.", "The magnetic order is undecided, since the lowest states are too close to rank with confidence. DFT often gives a metal weak moments that the real one lacks, so this one's may not be real."]}, "run_times": {"this_property": ["r²SCAN single point with band energies, 5 runs (8 atoms, 512 k-points, spin-polarised): from 16 s (bands at 128 k-points) to 30 s (bands at 320 k-points) on 16 vCPUs, summing to 2.1 min.", "BoltzTraP2, band interpolation and Boltzmann transport, 3 runs (8 atoms, 16 bands): from 5 s (56 irreducible k-points) to 7 s (304 irreducible k-points) on 4 vCPUs (AMD EPYC), summing to 18 s.", "Together these used 34 vCPU-minutes."]}}